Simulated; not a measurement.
{"formula": "Ta6Mn5Fe", "space_group": "Immm", "property": "relaxed structure and formation energy", "method": {"name": "r²SCAN", "program": "our DFT code", "known_error": "On magnetic metals in our tests, it missed measured formation enthalpies by 0.08 eV per atom and volumes by 2% on average. Its competing phases and elements may have used any of our builds. Put on one zero, their energies agreed within 0.13 meV per atom in nine of ten, but about one magnetic run in fifty ended in another state."}, "notes": ["A learned potential took the relaxation's first steps, and DFT finished it. No distortion of lower symmetry was looked for, except any that an order of spins or orbitals brings, so the crystal may be unstable against one.", "The values with spin–orbit coupling rest on a further run, with no atom moved and the spins started along c. All the others leave it out. In our tests on six compounds, our DFT code and VASP differed by 0.01 eV per atom on average in the coupling's effect on the formation energy.", "The hull is built from a list of measured and predicted phases of these elements, in the same method. Most of those were relaxed by a learned potential and then loosely by DFT, which in a few left the potential's cell as it was.", "In our tests the cohesive energies of 22 transition metals missed by 0.4 eV per atom on average, and a compound carries its elements' errors in proportion.", "The states at the Fermi level are averaged over about 0.1 eV.", "A label such as Ta1 counts that element's sites, in the structure's order.", "The formation energy is relative to bcc Ta, antiferromagnetic δ-Mn (lower in r²SCAN than its usual form) and ferromagnetic bcc Fe.", "Our list of phases has no other structure of this formula, so none was compared.", "r²SCAN puts the magnetic metals Cr, Fe and Co too low in energy beside many of their compounds, so one that has been made can seem unstable, most of all where that element is among its competing phases. In our tests, the formation energies of CoSb, Co₂P, Zr₂Co, HfCo₂, FeGe, FeSi and Cr₃Si lay about 0.1 to 0.2 eV per atom above measured ones, but those of Pt's alloys with Cr or Fe (CrPt₃, FePt, FePt₃ and Fe₃Pt) lay about as far below.", "r²SCAN can give a metal moments that are too large, or that the real one lacks, and can choose the wrong order."], "structure": {"cell": {"a": 4.308, "b": 6.095, "c": 12.916}, "sites": [["Ta", "4g", 0, 0.2486, 0], ["Ta", "8l", 0, 0.2505, 0.333], ["Mn", "2b", 0, 0.5, 0.5], ["Mn", "4i", 0, 0, 0.1666], ["Mn", "4j", 0.5, 0, 0.3337], ["Fe", "2c", 0.5, 0.5, 0]], "relaxed_in": "r²SCAN", "before_relaxation": {"source": "a calculated one from the Alexandria database", "space_group": "Immm", "cell": {"a": 4.331, "b": 6.125, "c": 12.955}, "sites": [["Ta", "4g", 0, 0.2486, 0], ["Ta", "8l", 0, 0.2507, 0.3329], ["Mn", "2b", 0, 0.5, 0.5], ["Mn", "4i", 0, 0, 0.1666], ["Mn", "4j", 0.5, 0, 0.3341], ["Fe", "2c", 0.5, 0.5, 0]]}}, "values": {"formation_energy_eV_per_atom": -0.104, "energy_above_hull_meV_per_atom": 21, "cohesive_energy_eV_per_atom": 5.82, "band_gap_eV": 0.0, "states_at_fermi_level_per_eV_per_atom": 0.45, "unenhanced_sommerfeld_coefficient_mJ_per_K2_per_mol_of_atoms": 1.07, "density_g_per_cm3": 13.87, "volume_Å3_per_atom": 14.13, "magnetic_order": "antiferromagnetic", "kind_of_order_is_decided_in_this_method": true, "net_moment_μB_per_formula_unit": 0.0, "formation_energy_with_spin_orbit_eV_per_atom": -0.117, "band_gap_with_spin_orbit_eV": 0.0, "states_at_fermi_level_with_spin_orbit_per_eV_per_atom": 0.46, "dimensions_of_bonding": 3, "is_polar": false, "nearest_neighbours_Å": {"Ta–Mn": 2.63, "Ta–Fe": 2.64}, "neighbours": {"Ta1": "6 Mn (4 at 2.63 and 2 at 2.64 Å), 2 Fe at 2.64 Å and 6 Ta (1 at 3.03, 4 at 3.05 and 1 at 3.06 Å)", "Ta2": "7 Mn at 2.64 Å, 1 Fe at 2.64 Å and 6 Ta (3 at 3.04 and 3 at 3.05 Å)", "Mn1": "8 Ta (4 at 2.63 and 4 at 2.64 Å), 4 Mn at 3.04 Å and 2 Fe at 3.05 Å", "Mn2": "8 Ta (2 at 2.63 and 6 at 2.64 Å) and 6 Mn (2 at 3.04 and 4 at 3.05 Å)", "Mn3": "8 Ta at 2.64 Å, 2 Fe at 3.04 Å and 4 Mn at 3.05 Å", "Fe": "8 Ta at 2.64 Å and 6 Mn (4 at 3.04 and 2 at 3.05 Å)"}, "lowest_mixture_of_other_formulas": [{"formula": "TaMn", "space_group": "Pm-3m", "share_of_atoms": 0.833, "formation_energy_eV_per_atom": -0.131, "structure_is_by_analogy": true}, {"formula": "Ta7Fe6", "space_group": "R-3m", "share_of_atoms": 0.083, "formation_energy_eV_per_atom": -0.089, "structure_is_from": "the Materials Project"}, {"formula": "Ta6Fe7", "space_group": "R-3m", "share_of_atoms": 0.083, "formation_energy_eV_per_atom": -0.094, "structure_is_from": "the Materials Project"}], "energy_above_that_mixture_meV_per_atom": 21}, "notes_on_the_results": {"notes": ["The relaxed crystal is itself among the listed phases, one from Alexandria."]}, "run_times": {"relaxation_and_ground_state": ["The learned potential PET-OMat, first guess at the structure, which DFT may not use (12 atoms): 11 s on 4 vCPUs (AMD EPYC).", "Our DFT code, r²SCAN single point, 14 runs (12 atoms): from 14 s (192 k-points, light settings) to 62 s (200 k-points, spin-polarised, light settings) on 4 vCPUs (AMD EPYC), summing to 7.7 min.", "Our DFT code, r²SCAN single point, 13 runs (spin-polarised): from 11 s (12 atoms, 256 k-points, light settings) to 96 s (24 atoms, 288 k-points) on 16 vCPUs (AMD EPYC), summing to 6.9 min.", "Our DFT code, r²SCAN relaxation, 2 runs (12 atoms, spin-polarised): 18 s (240 k-points, 4 steps) and 30 s (192 k-points, 7 steps) on 16 vCPUs (AMD EPYC).", "Our DFT code, r²SCAN single point (12 atoms, 200 k-points, spin-polarised, light settings): 73 s on 4 vCPUs (AMD EPYC).", "Our DFT code, r²SCAN single point with band energies (24 atoms, 288 k-points, bands at 196 k-points, spin-polarised): 2.7 min on 16 vCPUs (AMD EPYC).", "Our DFT code, r²SCAN single point with density of states (24 atoms, 60 k-points, 480-point k-mesh for the density of states, spin-polarised): 78 s on 16 vCPUs (AMD EPYC).", "Our DFT code, r²SCAN+SOC single point with density of states (24 atoms, 60 k-points, 480-point k-mesh for the density of states): 4.1 min on 16 vCPUs (AMD EPYC).", "Together these used 4.8 vCPU-hours."]}}